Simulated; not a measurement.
{"fragment": "Zr(cyclo[CCHCHCHCH])Cl3", "formula": "ZrC5H4Cl3", "face": "ZrSi₂(021)", "about": "Part of a network of reactions for the thermal atomic layer deposition of ZrSi2 on itself. The slab was cut from the crystal at rev-vdW-DF2's lattice (a = 3.698, b = 14.789, c = 3.674 Å), and is 8.9 Å thick, with its lowest 56% of atoms held and Si outermost. In rev-vdW-DF2 it had the lowest surface energy, by only 2.8%, of 36 endings of 9 low-index faces that aren't polar, each in its smallest cell, at chemical potentials midway between those of the film's equilibria with its two neighbouring solids. In rev-vdW-DF2's tests of this slab with Cl, CO and an adatom, a finer k-mesh than the energies' moved an energy of adsorption by up to 0.02 eV (1.3%), a wider cell (where the site was the same) by 0.03 eV (2.3%), and more held layers by 0.10 eV (7.1%), where the percentages are of those energies' mean size. By rev-vdW-DF2's static energies this ending would take up more Si even at the film's Si-poor limit, so a lone fragment here binds to a face that would probably be partly covered.", "method": "Plane-wave PAW DFT. rev-vdW-DF2 made the structures and vibrations, from starts that learned potentials proposed, and r²SCAN+rVV10, optB88-vdW and RPBE are single points on those structures. optB88-vdW is close kin to rev-vdW-DF2, so their agreement shows little, and RPBE has no dispersion, so it binds large fragments too weakly. A star marks what is adsorbed. Each fragment is alone in its cell on a clean face, where a film that grows is crowded and rough. Energies are electronic, with no zero-point energy unless they say so. The slab is Zr18Si36, with its lowest 30 atoms held, in a cell of 0.92 nm² by 27.5 Å, with a dipole correction. Its k-mesh is 2×2 shifted for structures and 3×3 for energies, which are extrapolated from a Gaussian smearing of 0.2 eV. Each energy had a search for lower electronic states. rev-vdW-DF2's also tested for a magnet, and the other methods have spin only where it found one. Free molecules and solids were relaxed in rev-vdW-DF2 too, in cells and meshes of their own, and each method has one cutoff for them and the slab. Atoms count as bonded within 1.22 times the sum of their covalent radii plus 0.1 Å, and hollows of different stacking aren't told apart. Wavenumbers are with the slab held still, so by the reduced mass the stretch of a bond to one of its atoms is too low, by up to about half where that atom is much the lighter.", "search": "The learned potential PET-MAD relaxed 112 starts, which were made by docking it at random sites. It then tried 96 changes to the lowest. Another learned potential relaxed 144 more starts. DFT relaxed 5 of the proposed structures.", "known_errors": ["Against 9 binding energies of H, O and small molecules on Ru, Rh and Ir, derived from measurements, the mean absolute error was 0.33 eV (29% of the mean size) in rev-vdW-DF2, 0.49 (43%) in r²SCAN+rVV10, 0.33 (29%) in optB88-vdW and 0.29 (25%) in RPBE. In rev-vdW-DF2, all of them were too strong. RPBE's error is mostly that of NH₃ and two alkanes, which it binds too weakly or not at all. In rev-vdW-DF2, 7 differences between them of over 0.2 eV (0.61 on average) were 25% off, and 100% had the right sign. So rev-vdW-DF2 missed our pass mark (0.2 eV and 25%, with differences under 50% off and 85% right in sign). Trends between faces are barely tested. No measured case had a halogen, a precursor or a large ligand, or was on Mo or a compound.", "In all 26 whole reactions that were checked against tabulated enthalpies (of metal halides, carbonyls and RuO₄), all four methods put the way from the gaseous precursor to the film too far uphill, by a mean 1.6 to 1.9 eV a molecule (47% to 57% of the mean size). Their spread doesn't show this error, and how it's shared among the steps is unknown.", "A random 75 early fragments were searched again, about three times as hard and from another seed. In rev-vdW-DF2 that found a state over 0.1 eV lower (3% of a mean formation energy) in 6 of them, by at most 0.8 eV. The larger ones among them had had about 50 to 65 starts on PET-MAD, where later ones have 112."], "first_starts_that_became_something_else_on_PET-MAD": {"Zr(cyclo[CCHCHCHCH])Cl2* + Cl*": 38, "Zr(cyclo[CCHCHCHCH])Cl* + 2 Cl*": 2, "Zr(cyclo[CCCHCHCH])Cl2* + Cl* + H*": 1, "ZrCl3* + cyclo[CCHCHCHCH]*": 1, "others": 1}, "formation_energy_eV": {"reaction": "Zr(solid) + 5 CH4(g) + 3 HCl(g) → Zr(cyclo[CCHCHCHCH])Cl3* + 9.5 H2(g)", "rev-vdW-DF2": -0.79, "r²SCAN+rVV10": -0.52, "optB88-vdW": -1.15, "RPBE": 1.58, "range": "2.73 eV, 270% of their mean size (0.63 eV without RPBE)", "signs": "differ, but only by RPBE's"}, "in_rev-vdW-DF2": {"bonded": "C to 1 Si and 1 Zr", "bonds_to_the_slab_Å": {"C2–Si(s)": [1.92], "C2–Zr(s)": [2.65]}, "own_bonds_Å": {"Zr1–C2": 2.45, "Zr1–C3": 2.48, "C2–C3": 1.45, "Zr1–C5": 2.53, "C3–C5": 1.41, "Zr1–C7": 2.53, "C5–C7": 1.42, "Zr1–C9": 2.48, "C2–C9": 1.45, "C7–C9": 1.41, "Zr1–Cl11": 2.39, "Zr1–Cl12": 2.38, "Zr1–Cl13": 2.36}, "bader_charge_e": -0.91, "bader_charges_e": {"Zr1": 2.16, "C2": -0.91, "C3": -0.17, "C5": -0.13, "C7": -0.13, "C9": -0.18, "Cl11": -0.63, "Cl12": -0.63, "Cl13": -0.59}, "work_function_eV": {"clean": 4.95, "with_it": 4.68}, "d_band_centre_of_the_bonded_atoms_when_clean_eV": 1.3, "largest_move_of_a_slab_atom_Å": 0.18, "wavenumbers_cm-1": "21 28 37 47 60 86 89 97 120 122 204 230 291 297 340 352 358 388 579 626 809 825 836 847 893 903 1017 1039 1056 1120 1162 1272 1345 1403 1406 3083 3083 3128 3141", "poses_and_their_eV_above_it_on_the_structures_mesh": [["Zr to 2 Si and 2 Zr; C to 1 Si and 1 Zr; Cl to 1 Zr (×2)", -0.02], ["C to 1 Si and 1 Zr", 0.0], ["Zr to 1 Si; C to 1 Si; Cl to 1 Zr (×2)", 0.02], ["Zr to 2 Si and 1 Zr; C to 1 Si and 1 Zr; Cl to 1 Zr", 0.08]], "structure_Å": "Zr1 0.00 0.00 2.99; C2 -1.19 0.82 1.01; C3 -0.87 1.99 1.80; H4 -0.14 2.75 1.53; C5 -1.61 1.95 3.01; H6 -1.56 2.69 3.81; C7 -2.41 0.78 3.00; H8 -3.08 0.46 3.79; C9 -2.17 0.09 1.79; H10 -2.60 -0.87 1.50; Cl11 0.02 -2.30 2.33; Cl12 2.15 0.87 2.43; Cl13 -0.06 -0.04 5.35; Zr(s) -2.55 1.73 -1.08; Si(s) -0.27 0.21 -0.55"}, "run_times": ["a search for a fragment's poses with the learned potential PET-MAD (67 atoms): 571 s on 16 vCPUs (AMD EPYC).", "relaxations with a learned potential, and not DFT (67 atoms): 23 s on one shared H100.", "rev-vdW-DF2 relaxation of a slab, 6 runs (54 to 67 atoms): 18 to 274 s each on 16 vCPUs (AMD EPYC, Intel Xeon).", "rev-vdW-DF2 single point on a slab, with a search for lower electronic states, 4 runs (54 to 67 atoms): 10 to 423 s each on 16 vCPUs (AMD EPYC, Intel Xeon).", "r²SCAN+rVV10 single point on a slab, with a search for lower electronic states, 2 runs (54 to 67 atoms): 85 to 227 s each on 16 vCPUs (AMD EPYC, Intel Xeon).", "optB88-vdW single point on a slab, with a search for lower electronic states, 2 runs (54 to 67 atoms): 75 to 82 s each on 16 vCPUs (Intel Xeon).", "RPBE single point on a slab, with a search for lower electronic states, 2 runs (54 to 67 atoms): 25 to 42 s each on 16 vCPUs (Intel Xeon).", "rev-vdW-DF2 force constants of an adsorbate by finite differences in the DFT code, 3 runs (67 atoms): 201 to 365 s each on 16 vCPUs (AMD EPYC, Intel Xeon)."]}